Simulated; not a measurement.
{"formula": "Mn3Cr3O8", "space_group": "C2/m", "property": "effective masses", "method": {"name": "r²SCAN+U without spin–orbit coupling or phonons, as the bare bands' conductivity masses, averaged over each edge's carriers at 300 K", "program": "The DFT code and BoltzTraP2 26.3.1"}, "notes": ["A carrier's mass is the harmonic mean over directions.", "The distance to the next band is the least at one k-point, among the states within 0.1 eV of the edge.", "The moments are held in their order, which a real crystal may have lost at 300 K. Another order, even of nearly the same energy, can halve or double a heavy mass.", "These masses can depend strongly on the U, and with the same U two codes differed by a quarter in one of our tests. Real carriers in such a crystal may hop as small polarons, which are left out.", "The remaining notes are on the crystal's structure and ground state.", "In our tests on oxides, the gap in r²SCAN with a U missed measured ones by 0.5 eV on average, and was about as often too wide as too narrow.", "r²SCAN+U can choose the wrong magnetic order, or give one to a crystal that really has none."], "caution": "Some of these results are doubtful; see the notes after them.", "values": {"electron_mass_mₑ": 2.1, "electron_masses_by_direction_mₑ": {"along c": 1.4, "along b": 1.8, "normal to the bc plane": 9.3}, "electron_density_of_states_mass_mₑ": 2.2, "effective_density_of_conduction_states_at_300_K_per_cm3": 8.3e+19, "distance_to_the_next_conduction_band_of_its_spin_eV": 1.42, "hole_mass_mₑ": 9.2, "hole_masses_by_direction_mₑ": {"at 2° from the normal to the bc plane": 6.1, "at 2° from c": 9.0, "along b": 20}, "hole_density_of_states_mass_mₑ": 7.7, "effective_density_of_valence_states_at_300_K_per_cm3": 5.4e+20, "distance_to_the_next_valence_band_of_its_spin_eV": 0.19}, "structure": {"cell": {"a": 10.538, "b": 5.945, "c": 5.922, "beta": 124.95}, "sites": [["Mn", "2a", 0, 0, 0], ["Mn", "4i", 0.3784, 0, 0.6323], ["Cr", "2c", 0, 0, 0.5], ["Cr", "4e", 0.25, 0.25, 0], ["O", "4i", 0.2319, 0, 0.7546], ["O", "4i", 0.2518, 0, 0.2224], ["O", "8j", 0.0177, 0.2212, 0.773]], "relaxed_in": "r²SCAN+U (U = 1.7 eV on Mn and 1 eV on Cr)", "starting_structure": "a calculated one from the Materials Project"}, "ground_state": {"method": "r²SCAN+U", "program": "dft", "energy_above_hull_meV_per_atom": 9, "magnetic_order": "antiferromagnetic"}, "notes_on_the_results": {"notes": ["The gap of these bands, 1.20 eV, is well under HSE06's, 2.57, but HSE06 can overstate the gaps of such compounds, so either may be the nearer.", "The magnetic cell is twice as large as the crystal's primitive cell. That folds the bands, so the next band can be the same one, brought from another wavevector.", "The remaining notes are on the crystal's structure and ground state.", "In rougher runs, whose k-points may differ, another magnetic order has nearly the lowest one's energy, and a gap in r²SCAN+U that is about 0.4 eV narrower.", "In its magnetic order, a distortion shifts atoms by up to 0.01 Å, which is averaged out in the structure that is given."], "on_the_method": {"known_error": "We have no test on magnets or on bands as narrow as its holes', whose masses depend strongly on the functional and the U, and whose real carriers often hop as small polarons."}}, "run_times": {"this_property": ["r²SCAN+U single point with band energies, 5 runs (28 atoms, 140 k-points, spin-polarised): from 56 s (bands at 63 k-points) to 3.4 min (bands at 320 k-points) on 16 vCPUs (AMD EPYC), summing to 11 min.", "BoltzTraP2, band interpolation and Boltzmann transport (28 atoms, 10 bands, 399 irreducible k-points): 6 s on 4 vCPUs (Intel Xeon).", "Together these used 3.0 vCPU-hours."]}}